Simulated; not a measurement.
{"series": "Selective deposition: each precursor on amorphous Ta₂O₅ with 4.7 OH per nm²", "what_changes": "the precursor", "about": "These values are gathered from the members' own records, and the series may have further members that aren't given here. A pair of members is compared in the methods that have both. The methods disagree on it if two put it in opposite orders, each by more than any stated margin, and it's otherwise too close to tell if one is within that margin. Signs are counted likewise. A percentage is null where the mean size is within the margin. Agreement between methods doesn't show that they're right.", "quantities": [{"quantity": "the whole molecule's adsorption energy, in eV"}, {"quantity": "the energy of the fastest reaction's top, from the reactants, in eV", "methods_and_checks": ["Plane-wave PAW DFT on slabs in the DFT code. Learned potentials proposed the structures, r²SCAN+rVV10 converged them, and any other method is a single point on those. Energies have no zero-point terms. The fastest of the searched reactions is taken for each member, by transition-state theory at 250 °C and 10 Pa, so its sort can change along the series. No rate can exceed the gas's collisions with a site. A star marks what is bound to the surface, and an amorphous face is one small patch, whose sites may not be typical. A product can fall back until its by-product leaves, or until a further step uses it up, which is assumed to take a second. An H atom that splits off an arriving molecule on a metal is assumed not to return. This method's transition states missed our check against measurements: r²SCAN+rVV10 put 18 of 19, mostly of small molecules on silicon and metals, lower against the gas than experiments do, and was off by 0.38 eV on average (76% of their mean size, or 3.7 decades in a rate at 250 °C), and rev-vdW-DF2 by 0.30 eV (59%). A second check judged r²SCAN+rVV10's mean errors by pass marks that we fixed beforehand. Its measurements are mostly of small molecules, and its desorptions mostly of weakly bound ones, near 200 K. The 55 free-energy barriers to desorption from metals were 22% off, mostly too high, which passes, but is no better than guessing one value for all (rev-vdW-DF2 was 30% off, mostly too low, and misses). Without Au and Ag r²SCAN+rVV10's error is 32%, which would miss. The 31 on bare oxides and graphite were 18% off, which passes (rev-vdW-DF2 was 29% off, and misses). The 20 prefactors of desorption were 1.5 decades off, mostly too high, which only just passes, but is no better than guessing one value for all. The 16 free-energy barriers to a first reaction on metals were 26% off, mostly too low, which misses (rev-vdW-DF2 was 26% off, mostly too low, and misses). The 14 free-energy barriers to a layer's decomposition on metals were 51% off, mostly too high, which misses, and is no better than guessing one value for all (rev-vdW-DF2 was 50% off, and misses). The worst was four times too high, in a perfect layer that left its fragments no free site, and 3 more layers gave no value. The 10 chances that a precursor reacts at a collision were 4.2 decades off, too high in 8, which misses, and is no better than guessing one value for all (rev-vdW-DF2 was 4.0 decades off, too high in 8, and misses). About half of those references are our estimates from the dose that saturates a face, whereas the calculation is for its best site. The 12 chances that H₂ or CH₄ reacts at a collision with a metal were 1.6 decades off, too high in 12, which passes (rev-vdW-DF2 was 1.0 decades off, too high in 10, and passes). The 43 full layers' densities were 27% off, which misses. On metals the outcome was right for 42 of 43 molecules that react on heating, and 18 of 27 that leave whole, which misses. Another 5 of its slowest cases hadn't ended. No rate was checked for a precursor of Mo, Ru or Hf, on a native oxide, or for any precursor on a layer. These are calculated steps on ideal slabs, and no forecast of whether or where a film grows, even where the methods agree. A rule that we built on such steps called 22 of 50 published cases of selective deposition rightly (44%), where always saying “no selectivity” gets 25."], "members": [{"member": "Hf(MeCp)₂Me(OMe) [methoxo(methyl)bis(methylcyclopentadienyl)hafnium]", "note": "O–H* + Hf(MeCp)₂Me(OMe) → O–Hf(MeCp)₂(OMe)* + CH₄. The bound molecule has a bond far longer than in the gas (Hf–O, by 21%), so it's only loosely called whole.", "r²SCAN+rVV10": -1.39, "rev-vdW-DF2": -1.12, "optB88-vdW": -1.46, "HSE06-D3(BJ)": -1.43, "ωB97M-V": -1.41}, {"member": "Hf(MeCp)₂Me₂ [dimethylbis(methylcyclopentadienyl)hafnium]", "note": "O–H* + Hf(MeCp)₂Me₂ → O–Hf(MeCp)₂Me* + CH₄. One of its bonds parts where no saddle was located, so its saddle is that of another stage.", "r²SCAN+rVV10": -1.05, "rev-vdW-DF2": -0.87, "optB88-vdW": -1.19, "HSE06-D3(BJ)": -1.23, "ωB97M-V": -1.0}, {"member": "Hf(NEtMe)₄ [tetrakis(ethylmethylamido)hafnium]", "note": "O–H* + Hf(NEtMe)₄ → O–Hf(NEtMe)₃* + HNEtMe. A path with no barrier was found. The bound molecule comes within 2.7 Å of its periodic image, so its energy includes that contact."}, {"member": "Hf(NMe₂)₄ [tetrakis(dimethylamido)hafnium]", "note": "O–H* + Hf(NMe₂)₄ → O–Hf(NMe₂)₃* + HNMe₂. A path with no barrier was found."}, {"member": "Hf(OiPr)₄ [tetraisopropoxohafnium]", "note": "O–H* + Hf(OiPr)₄ → O–Hf(OiPr)₃* + iPrOH. A path with no barrier was found. The bound molecule has a bond far longer than in the gas (Hf–O, by 21%), so it's only loosely called whole."}, {"member": "Hf(OtBu)₄ [tetrakis(tert-butoxo)hafnium]", "note": "O–H* + Hf(OtBu)₄ → O–Hf(OtBu)₃* + tBuOH. Another proposed path, which might be lower, came to nothing in DFT. In r²SCAN+rVV10 its products lie 0.91 eV above that top, which can matter more to its rate. The bound molecule comes within 2.8 Å of its periodic image, so its energy includes that contact.", "r²SCAN+rVV10": -2.23, "rev-vdW-DF2": -1.86, "optB88-vdW": -2.45, "HSE06-D3(BJ)": -2.3, "ωB97M-V": -2.28}, {"member": "HfCl₄ [hafnium tetrachloride]", "note": "O–H* + HfCl₄ → O–HfCl₃* + HCl.", "r²SCAN+rVV10": -1.38, "rev-vdW-DF2": -1.14, "optB88-vdW": -1.33, "HSE06-D3(BJ)": -1.56, "ωB97M-V": -1.37}, {"member": "HfCp(NMe₂)₃ [(cyclopentadienyl)tris(dimethylamido)hafnium]", "note": "O–H* + HfCp(NMe₂)₃ → O–Hf(C₅H₅)(NMe₂)₂* + HNMe₂. A path with no barrier was found."}, {"member": "HfCp(OMe)₃ [(cyclopentadienyl)trimethoxohafnium]", "note": "O–H* + HfCp(OMe)₃ → O–Hf(C₅H₅)(OMe)₂* + MeOH. In r²SCAN+rVV10 its products lie 0.77 eV above that top, which can matter more to its rate. The face has rearranged under the bound molecule, in that 2 of its Ta–O bonds parted. The binding includes that, and no barrier to it was searched for.", "r²SCAN+rVV10": -1.74, "rev-vdW-DF2": -1.44, "optB88-vdW": -1.75, "HSE06-D3(BJ)": -1.73, "ωB97M-V": -1.75}, {"member": "HfCpCl₃ [trichloro(cyclopentadienyl)hafnium]", "note": "O–H* + HfCpCl₃ → O–Hf(C₅H₅)Cl₂* + HCl. In r²SCAN+rVV10 its products lie 0.27 eV above that top, which can matter more to its rate. One of the face's protons moved to, or well towards, another atom under the bound molecule. The binding includes that, and no barrier to it was searched for.", "r²SCAN+rVV10": -1.04, "rev-vdW-DF2": -0.87, "optB88-vdW": -1.14, "HSE06-D3(BJ)": -1.27, "ωB97M-V": -1.01}, {"member": "HfCp₂Cl₂ [dichlorobis(cyclopentadienyl)hafnium]", "note": "O–H* + HfCp₂Cl₂ → O–Hf(C₅H₅)₂Cl* + HCl. In r²SCAN+rVV10 its products lie 0.26 eV above that top, which can matter more to its rate.", "r²SCAN+rVV10": -0.78, "rev-vdW-DF2": -0.63, "optB88-vdW": -0.89, "HSE06-D3(BJ)": -0.92, "ωB97M-V": -0.78}, {"member": "HfCp₂Me₂ [bis(cyclopentadienyl)dimethylhafnium]", "note": "O–H* + HfCp₂Me₂ → O–Hf(C₅H₅)₂Me* + CH₄. One of its bonds parts where no saddle was located, so its saddle is that of another stage.", "rev-vdW-DF2": -0.8, "optB88-vdW": -1.07, "HSE06-D3(BJ)": -1.12, "ωB97M-V": -0.89}, {"member": "Mo(CO)₆ [hexacarbonylmolybdenum]", "note": "Mo(CO)₆ → Mo(CO)₅* + CO.", "r²SCAN+rVV10": 0.42, "rev-vdW-DF2": 0.66, "optB88-vdW": 0.35, "HSE06-D3(BJ)": 0.29, "ωB97M-V": 0.4}, {"member": "Mo(C₆H₆)₂ [bis(benzene)molybdenum]", "note": "O–H* + Mo(C₆H₆)₂ → O–Mo(C₆H₆)(C₆H₆·H)*. ", "r²SCAN+rVV10": -0.07, "rev-vdW-DF2": 0.12, "optB88-vdW": -0.23, "HSE06-D3(BJ)": -0.13}, {"member": "Mo(MeCp)(CO)₂(NO) [dicarbonyl(methylcyclopentadienyl)(nitrosyl)molybdenum]", "note": "O–H* + Mo(MeCp)(CO)₂(NO) → O–Mo(CO)₂(NO)* + MeCpH. D3's coefficients for Mo switch near these structures, by a step of about 0.12 eV for each such atom, so HSE06-D3(BJ)'s values are less sure.", "r²SCAN+rVV10": -0.02, "rev-vdW-DF2": 0.13, "optB88-vdW": -0.27, "HSE06-D3(BJ)": -0.08, "ωB97M-V": 0.25}, {"member": "Mo(NMe₂)₄ [tetrakis(dimethylamido)molybdenum]", "note": "O–H* + Mo(NMe₂)₄ → O–Mo(NMe₂)₃* + HNMe₂. A path with no barrier was found."}, {"member": "Mo(NtBu)₂(NMe₂)₂ [bis(tert-butylimido)bis(dimethylamido)molybdenum]", "note": "O–H* + Mo(NtBu)₂(NMe₂)₂ → O–Mo(NtBu)₂(NMe₂)* + HNMe₂. A path with no barrier was found. The bound molecule comes within 2.8 Å of its periodic image, so its energy includes that contact. The search for poses also met a reacted state (Mo(NtBu)₂(NMe₂)₂ → MoC₁₂H₃₀N₄(H)*, with what it took from the face in brackets) at about -2.5 eV in r²SCAN+rVV10, below the bound molecule and every product on the surface that is given. No path to it is given, so the molecule may be held more firmly than these values and rates suggest."}, {"member": "Mo(cht)(CO)₃ [tricarbonyl(cycloheptatriene)molybdenum]", "note": "Mo(cht)(CO)₃ → Mo(cht)(CO)₂* + CO. Another reaction is quicker, but mostly turns back (O–H* + Mo(cht)(CO)₃ → O–Mo(CO)₃(cht·H)*). The loss of its triene wasn't among the sorts that were searched, and might be faster than any that is given.", "r²SCAN+rVV10": 0.14, "rev-vdW-DF2": 0.44, "optB88-vdW": 0.06, "HSE06-D3(BJ)": 0.18, "ωB97M-V": 0.13}, {"member": "MoCp₂H₂ [bis(cyclopentadienyl)dihydridomolybdenum]", "note": "O–H* + MoCp₂H₂ → O–MoH(C₅H₅)₂* + H₂. ", "r²SCAN+rVV10": 0.07, "rev-vdW-DF2": 0.18, "optB88-vdW": -0.11, "HSE06-D3(BJ)": 0.03, "ωB97M-V": 0.07}, {"member": "Ru(C₆H₆)(chd) [(benzene)(1,3-cyclohexadiene)ruthenium]", "note": "O–H* + Ru(C₆H₆)(chd) → O–Ru(C₆H₆)(chd·H)*. Its path passes through a reacted state 0.3 eV below its product in r²SCAN+rVV10, in which the new bonds aren't yet those of the equation. The reaction may stop there, and that earlier step has no rate of its own here. ", "r²SCAN+rVV10": -0.61, "rev-vdW-DF2": -0.44, "optB88-vdW": -0.79, "HSE06-D3(BJ)": -0.77, "ωB97M-V": -0.62}, {"member": "Ru(EtCp)(NC₄H₄) [(ethylcyclopentadienyl)(pyrrolyl)ruthenium]", "note": "O–H* + Ru(EtCp)(NC₄H₄) → O–Ru(EtCp)* + pyrrole. Its rate has the by-product leave before the product takes its settled form. If the two go together, the reaction may last more readily than its rate says, by up to 1.1 decades in r²SCAN+rVV10 at 250 °C. In r²SCAN+rVV10 its products lie 0.67 eV above that top, which can matter more to its rate. Another reaction is quicker, but mostly turns back (Ru(EtCp)(NC₄H₄) → RuC₁₁H₁₃N(H)*, with what it took from the face in brackets).", "r²SCAN+rVV10": -0.72, "rev-vdW-DF2": -0.63, "HSE06-D3(BJ)": -0.74, "ωB97M-V": -0.63}, {"member": "Ru(EtCp)(dmpd) [(2,4-dimethylpentadienyl)(ethylcyclopentadienyl)ruthenium]", "note": "O–H* + Ru(EtCp)(dmpd) → O–Ru(EtCp)* + Hdmpd. Another proposed path, which might be lower, came to nothing in DFT. Its saddle is very loose, or another motion's. Its rate has the by-product leave before the product takes its settled form. If the two go together, the reaction may last more readily than its rate says, by up to 7.8 decades in r²SCAN+rVV10 at 250 °C. In r²SCAN+rVV10 its products lie 1.77 eV above that top, which can matter more to its rate.", "r²SCAN+rVV10": -0.77, "rev-vdW-DF2": -0.51, "optB88-vdW": -0.99, "HSE06-D3(BJ)": -0.89, "ωB97M-V": -0.8}, {"member": "Ru(EtCp)₂ [bis(ethylcyclopentadienyl)ruthenium]", "note": "O–H* + Ru(EtCp)₂ → O–Ru(EtCp)* + EtCpH. In r²SCAN+rVV10 its products lie 0.78 eV above that top, which can matter more to its rate.", "r²SCAN+rVV10": 0.13, "rev-vdW-DF2": 0.27, "optB88-vdW": -0.16, "HSE06-D3(BJ)": 0.1}, {"member": "Ru(PhEt)(Et-chd) [(1-ethyl-1,4-cyclohexadiene)(ethylbenzene)ruthenium]", "note": "Ru(PhEt)(Et-chd) → RuC₈H₁₂* + C₈H₁₀*, and then C₈H₁₀ leaves to the gas. Its saddle is very loose, or another motion's. Its by-product was taken away and the rest relaxed. A short scan of any bond that held it met nothing harder than the reaction itself, but no saddle was searched for, so the rate is an upper limit. Another reaction is quicker, but mostly turns back (O–H* + Ru(PhEt)(Et-chd) → O–Ru(PhEt)(Et-chd·H)*). ", "r²SCAN+rVV10": 0.28, "rev-vdW-DF2": 0.46, "optB88-vdW": 0.04, "HSE06-D3(BJ)": 0.22}, {"member": "Ru(acac)₂(CO)₂ [bis(acetylacetonato)dicarbonylruthenium]", "note": "O–H* + Ru(acac)₂(CO)₂ → O–Ru(acac)(CO)₂* + Hacac. Its saddle is very loose, or another motion's. The bound molecule comes within 3.0 Å of its periodic image, so its energy includes that contact. D3's coefficients for Ru switch near these structures, by a step of about 0.08 eV for each such atom, so HSE06-D3(BJ)'s values are less sure.", "r²SCAN+rVV10": -0.31, "rev-vdW-DF2": -0.08, "optB88-vdW": -0.49, "HSE06-D3(BJ)": -0.61, "ωB97M-V": -0.39}, {"member": "Ru(acac)₃ [tris(acetylacetonato)ruthenium]", "note": "O–H* + Ru(acac)₃ → O–Ru(acac)₂* + Hacac. Its top is the highest structure on the lowest way through all that DFT's search calculated, and may be no true saddle. A stretch of that way, between two like minima, has no located saddle, and a higher one may lie there. In r²SCAN+rVV10 its products lie 0.70 eV above that top, which can matter more to its rate. The bound molecule comes within 2.8 Å of its periodic image, so its energy includes that contact. D3's coefficients for Ru switch near these structures, by a step of about 0.10 eV for each such atom, so HSE06-D3(BJ)'s values are less sure.", "r²SCAN+rVV10": -0.42, "rev-vdW-DF2": -0.13, "optB88-vdW": -0.68}, {"member": "Ru(chd)(CO)₃ [tricarbonyl(1,3-cyclohexadiene)ruthenium]", "note": "Ru(chd)(CO)₃ → Ru(chd)(CO)₂* + CO. Another proposed path, which might be lower, came to nothing in DFT.", "r²SCAN+rVV10": 0.51, "rev-vdW-DF2": 0.67, "optB88-vdW": 0.3, "HSE06-D3(BJ)": 0.37, "ωB97M-V": 0.47}, {"member": "Ru(cymene)(chd) [(1,3-cyclohexadiene)(p-cymene)ruthenium]", "note": "O–H* + Ru(cymene)(chd) → O–Ru(cymene)(chd·H)*. ", "r²SCAN+rVV10": -0.53, "rev-vdW-DF2": -0.29, "optB88-vdW": -0.7, "HSE06-D3(BJ)": -0.68, "ωB97M-V": -0.55}, {"member": "Ru(dmbd)(CO)₃ [tricarbonyl(2,3-dimethylbutadiene)ruthenium]", "note": "O–H* + Ru(dmbd)(CO)₃ → O–Ru(CO)₃(dmbd·H)*. Another proposed path, which might be lower, came to nothing in DFT.", "r²SCAN+rVV10": -0.25, "rev-vdW-DF2": -0.06, "optB88-vdW": -0.35, "HSE06-D3(BJ)": -0.39, "ωB97M-V": -0.25}, {"member": "Ru(dmpd)₂ [bis(2,4-dimethylpentadienyl)ruthenium]", "note": "O–H* + Ru(dmpd)₂ → O–Ru(dmpd)* + Hdmpd. Its saddle is that of one stage of the reaction, and wasn't joined to the reactants and the product, so a higher one may lie on the way. In r²SCAN+rVV10 its products lie 0.91 eV above that top, which can matter more to its rate.", "r²SCAN+rVV10": -0.8, "rev-vdW-DF2": -0.64, "optB88-vdW": -1.03, "HSE06-D3(BJ)": -0.98}, {"member": "Ru(tmm)(CO)₃ [tricarbonyl(trimethylenemethane)ruthenium]", "note": "O–H* + Ru(tmm)(CO)₃ → O–Ru(CO)₃(tmm·H)*.", "r²SCAN+rVV10": 0.26, "rev-vdW-DF2": 0.33, "optB88-vdW": 0.06, "HSE06-D3(BJ)": 0.14}, {"member": "RuCpEt(CO)₂ [dicarbonyl(cyclopentadienyl)(ethyl)ruthenium]", "note": "O–H* + RuCpEt(CO)₂ → O–Ru(C₅H₅)(CO)₂* + C₂H₆. D3's coefficients for Ru switch near these structures, by a step of about 0.09 eV for each such atom, so HSE06-D3(BJ)'s values are less sure.", "r²SCAN+rVV10": -0.01, "rev-vdW-DF2": 0.09, "optB88-vdW": -0.19, "HSE06-D3(BJ)": -0.17, "ωB97M-V": -0.01}, {"member": "RuCp₂ [bis(cyclopentadienyl)ruthenium]", "note": "O–H* + RuCp₂ → O–Ru(C₅H₅)* + CpH. In r²SCAN+rVV10 its products lie 0.94 eV above that top, which can matter more to its rate.", "r²SCAN+rVV10": 0.29, "rev-vdW-DF2": 0.38, "optB88-vdW": 0.01, "HSE06-D3(BJ)": 0.25, "ωB97M-V": 0.41}, {"member": "RuO₄ [ruthenium tetroxide]", "note": "O–H* + RuO₄ → O–RuO₃(OH)*.", "r²SCAN+rVV10": 0.72, "rev-vdW-DF2": 0.86, "optB88-vdW": 0.73, "HSE06-D3(BJ)": 1.07}]}, {"quantity": "the fastest reaction's barrier from the bound molecule, in eV"}, {"quantity": "the fastest reaction's effective free-energy barrier G at 250 °C and 10 Pa, in eV, such that its rate for a site is (kT/h) exp(−G/kT)"}]}